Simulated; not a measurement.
{"formula": "Ge4Te2SeS", "space_group": "Fmm2", "property": "plasma frequency and Fermi velocity", "method": {"name": "r²SCAN+rVV10", "program": "The DFT code and BoltzTraP2 26.3.1", "known_error": "In our tests on 28 metals, its plasma frequencies missed the measured ones by 13% in the median and were mostly too high, most of all in the magnets Fe and FeSn, at 1.7 and 2.6 times the measured."}, "caution": "Some of these results are doubtful; see the notes after them.", "structure": {"cell": {"a": 7.957, "b": 11.563, "c": 8.591}, "sites": [["Ge", "8c", 0, 0.2458, 0], ["Ge", "8d", 0.237, 0, 0.2759], ["Te", "8b", 0.25, 0.25, 0.2221], ["Se", "4a", 0, 0, 0.975], ["S", "4a", 0, 0, 0.4553]], "relaxed_in": "r²SCAN+rVV10", "starting_structure": "a calculated one from the Alexandria database"}, "values": {"plasma_frequency_eV": null, "rms_fermi_velocity_1e5_m_per_s": null, "resistivity_times_mean_free_path_1e-16_ohm_m2": null}, "ground_state": {"method": "r²SCAN+rVV10", "program": "dft", "energy_above_hull_meV_per_atom": 100, "magnetic_order": "none"}, "notes_on_the_results": {"notes": ["BoltzTraP2 interpolated the bands from 9396 irreducible k-points. The sums over the Fermi surface are at 300 K, without spin–orbit coupling. The plasma frequency is Drude's, unscreened. All electrons are taken to have one mean free path λ, which isn't calculated. Correlations that make electrons heavier are left out. The figures below failed a check, so they are only a guide, and aren't given as values.", "The plasma frequency is 0.20 eV along b, 0.14 along a and 0.10 along c, with a root mean square of 0.15. The root-mean-square velocity is 3.27 × 10⁵ m/s. On their own k-mesh, these sums have 0.002 states per eV and atom at the Fermi level.", "The resistivity times λ is 4900 × 10⁻¹⁶ Ω m² along b, 8300 along a and 16000 along c, with a harmonic mean of 7800. A product of over 999 isn't given as a value, since it is only rough, and the k-mesh's noise can make it far too low.", "With under 0.02 states per eV and atom at the Fermi level the sums are unsure, since the k-meshes may miss or misjudge such small pockets of carriers. The valence and conduction bands overlap by next to nothing, if at all, so the number of carriers depends strongly on the temperature.", "A plasma frequency under 0.2 eV may be mostly the k-mesh's noise.", "The remaining notes are on the crystal's structure and ground state.", "The ground state's bands, in r²SCAN+rVV10, touch or overlap only slightly, and that functional can close a real gap."]}, "run_times": {"this_property": ["r²SCAN+rVV10 single point with band energies, 16 runs (8 atoms, 128 k-points): from 10 s (bands at 79 k-points) to 67 s (bands at 1,879 k-points) on 16 vCPUs (AMD EPYC), summing to 11 min.", "BoltzTraP2, band interpolation and Boltzmann transport, 4 runs (8 atoms, 5 bands): from 5 s (79 irreducible k-points) to 12 s (1,216 irreducible k-points) on 4 vCPUs (AMD EPYC), summing to 29 s.", "BoltzTraP2, band interpolation and Boltzmann transport, 2 runs (8 atoms, 5 bands): 39 s (3,564 irreducible k-points) and 4.3 min (9,396 irreducible k-points) on 32 vCPUs (AMD EPYC).", "Together these used 5.5 vCPU-hours."]}}